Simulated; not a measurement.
{"formula": "NaMg4Os2H13", "space_group": "P6_3/mmc", "property": "spin–orbit splittings at the band edges", "method": {"name": "r²SCAN with spin–orbit coupling", "program": "dft", "known_error": "In our tests on 11 semiconductors with no atom heavier than tellurium, r²SCAN's split-off energies were typically 5% under the measured ones (in Carrier and Wei, arXiv:cond-mat/0403409), while its gaps are usually too narrow, and its spin splittings have had only one test against measurement (Sakano et al., arXiv:1205.3005)."}, "notes": ["The bands, and so the gap, were made self-consistent with spin–orbit coupling, with no atom moved.", "The crystal has an inversion, which with time reversal keeps every level twofold, so no band's spins are split.", "The remaining notes are on the crystal's structure and ground state.", "The gap in r²SCAN is typically 20 to 30% too narrow, by our tests.", "With spin–orbit coupling a gap in r²SCAN is usually too narrow, so it needn't be nearer the real one than the gap without."], "structure": {"cell": {"a": 4.679, "c": 19.351}, "sites": [["Na", "2c", "1/3", "2/3", 0.25], ["Mg", "4e", 0, 0, 0.1445], ["Mg", "4f", "1/3", "2/3", 0.5494], ["Os", "4f", "1/3", "2/3", 0.0991], ["H", "2b", 0, 0, 0.25], ["H", "12k", 0.164, 0.328, 0.0489], ["H", "12k", 0.4984, 0.9968, 0.6512]], "relaxed_in": "r²SCAN", "starting_structure": "a guess, made by putting other elements into another crystal's structure, and relaxing or resizing it with learned potentials"}, "values": {"r²SCAN_gap_without_the_coupling_eV": 3.68, "r²SCAN_gap_with_the_coupling_eV": 3.54, "valence_top_at": "M", "conduction_bottom_at": "M", "valence_spin_splitting_meV": 0, "valence_spin_splitting_coefficient_α_eV_Å": 0, "conduction_spin_splitting_meV": 0, "conduction_spin_splitting_coefficient_α_eV_Å": 0}, "ground_state": {"method": "r²SCAN", "program": "dft", "energy_above_hull_meV_per_atom": 0, "magnetic_order": "none"}, "notes_on_the_results": {"notes": ["Without the coupling, the valence edge at M has three levels within 105 meV. With it, the second pair of levels there lies 34 meV lower than the first, and the third 209 meV lower. The closest fit to one threefold level has a split-off energy of 172 meV. That doesn't count as a value, since without the coupling another level lies only 5.0 meV beyond them, and may be among those pairs.", "Without the coupling, the conduction edge isn't a threefold level that lies clear of the other bands, so it gets no split-off energy."]}, "run_times": {"this_property": ["r²SCAN+SOC single point with band energies (40 atoms, 50 k-points, with a search for the band edges over many further k-points): 14 s on 16 vCPUs (Intel Xeon)."]}}